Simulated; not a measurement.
{"formula": "C4H14N2O16Se6Zn2", "space_group": "P-1", "property": "band gap", "method": {"name": "HSE06, without phonons or spin–orbit coupling, but for the values that name the coupling", "program": "dft", "known_error": "In our tests on crystals other than halides to which it gave 4 to 6 eV, HSE06 missed 14 measured band gaps by 0.4 eV on average, nearly always too narrow, and 28 edges of absorption by as much, either way."}, "notes": ["Coordinates of k are in the reciprocal axes of the conventional cell."], "structure": {"cell": {"a": 7.435, "b": 8.508, "c": 9.296, "alpha": 115.55, "beta": 93.74, "gamma": 114.66}, "sites": [["N", "2i", 0.1323, 0.1492, 0.1677], ["H", "2i", 0.0341, 0.8533, 0.1064], ["H", "2i", 0.0754, 0.739, 0.8191], ["H", "2i", 0.1751, 0.1972, 0.2938], ["H", "2i", 0.1841, 0.9871, 0.8557], ["H", "2i", 0.2428, 0.262, 0.1521], ["H", "2i", 0.0488, 0.5828, 0.1563], ["H", "2i", 0.2983, 0.994, 0.1177], ["Zn", "2i", 0.2907, 0.3889, 0.6927], ["C", "2i", 0.0785, 0.8817, 0.8884], ["C", "2i", 0.1396, 0.9595, 0.0741], ["Se", "2i", 0.1853, 0.921, 0.5041], ["Se", "2i", 0.3535, 0.6103, 0.0859], ["Se", "2i", 0.3632, 0.6564, 0.5373], ["O", "2i", 0.0209, 0.2797, 0.5153], ["O", "2i", 0.1702, 0.4484, 0.898], ["O", "2i", 0.1888, 0.6147, 0.2154], ["O", "2i", 0.1957, 0.1114, 0.6752], ["O", "2i", 0.3877, 0.6695, 0.7226], ["O", "2i", 0.3902, 0.9043, 0.6092], ["O", "2i", 0.3975, 0.2873, 0.4824], ["O", "2i", 0.4218, 0.4642, 0.1271]], "relaxed_in": "r²SCAN+rVV10", "starting_structure": "a measured one from the Crystallography Open Database"}, "values": {"band_gap_eV": 5.21, "gap_type": "direct", "valence_top_at": "zone-boundary point k = (0.5, −0.5, 0)", "conduction_bottom_at": "zone-boundary point k = (0.5, −0.5, 0)", "least_direct_gap_eV": 5.21, "band_gap_with_spin_orbit_eV": 5.21}, "ground_state": {"method": "r²SCAN+rVV10", "program": "dft", "energy_above_hull_meV_per_atom": 312, "band_gap_eV": 4.11, "magnetic_order": "none"}, "notes_on_the_results": {"notes": ["Spin–orbit coupling doesn't change the gap in r²SCAN on this structure, and so is taken not to change HSE06's."]}, "run_times": {"this_property": ["HSE06 single point with band energies (44 atoms, 12 k-points, bands at 6 k-points): 32 s on 16 vCPUs (AMD EPYC).", "r²SCAN single point, 2 runs (44 atoms): 10 s (3×3×3 k-mesh) and 20 s (100 k-points) on 16 vCPUs (AMD EPYC).", "r²SCAN single point with band energies, 3 runs (44 atoms, 3×3×3 k-mesh): from 21 s (bands at 45 k-points) to 31 s (bands at 126 k-points) on 16 vCPUs (AMD EPYC), summing to 75 s.", "r²SCAN+SOC single point with band energies (44 atoms, 3×3×3 k-mesh, with a search for the band edges over many further k-points): 33 s on 16 vCPUs (AMD EPYC).", "Together these used 45 vCPU-minutes.", "Of these, the runs added for a study of the band edges with spin–orbit coupling (methods run: r²SCAN, r²SCAN+SOC) used 37 vCPU-minutes.", "A calculation may also rest on runs that weren't added for it."]}}